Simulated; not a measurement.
{"series": "The resistivity of Mo in place of an atom in conductors for wiring (those whose own defects typically add over 60 µΩ·cm per at.%)", "what_changes": "the conductor, and the site in a compound", "about": "These values are gathered from the members' own records, and the series may have further members that aren't given here. A pair of members is compared in the methods that have both. The methods disagree on it if two put it in opposite orders, each by more than any stated margin, and it's otherwise too close to tell if one is within that margin. Signs are counted likewise. A percentage is null where the mean size is within the margin. Agreement between methods doesn't show that they're right.", "quantities": [{"quantity": "the added resistivity in the dilute limit, in µΩ·cm per at.%, as a mean over directions", "methods_and_checks": ["The cold residual resistivity of a lone relaxed defect, by plane-wave PAW DFT, with no spin–orbit coupling. This method passed its lab check on elemental metals. The main method differed from the measured residual resistivities of 67 solutes and vacancies, in 12 elemental metals, by 30% on average, where our limit for passing is 35%. The 6 vacancies were off by a factor of 1.6 on average (5 too high), and the 12 solutes in cobalt by a factor of 1.6 on average (11 too low). The worst was a magnetic solute, too low by a factor of 4.9 in r²SCAN, but within a quarter in three other functionals. The main method differed from 6 less certain values, among them Ru's only two, by a factor of 2.3 on average. We found no measurement for Rh, Ir or a compound."], "members": [{"member": "CoSi: Mo on the Co site", "note": "Its final runs have a smearing of 0.03 eV, in place of our usual 0.1, unless this note says otherwise. Defects add very much in this crystal, as they do in semimetals. The value is only the slope at vanishing concentration, with the pure, cold crystal's Fermi level. A whole at.% would shift and blur the bands, and may add far less, as it may at room temperature.", "r²SCAN": 737.0, "PBEsol": 689.0, "RPBE": 698.0, "LAK": 765.0}, {"member": "CoSi: Mo on the Si site", "note": "Its final runs have a smearing of 0.03 eV, in place of our usual 0.1, unless this note says otherwise. Defects add very much in this crystal, as they do in semimetals. The value is only the slope at vanishing concentration, with the pure, cold crystal's Fermi level. A whole at.% would shift and blur the bands, and may add far less, as it may at room temperature. The small cell's value is 63% higher, so the large one's may not have converged. In r²SCAN, PBEsol, RPBE and LAK the program warns that the defect's disturbance fills the supercell.", "r²SCAN": 215.0, "PBEsol": 182.0, "RPBE": 177.0, "LAK": 250.0}], "agreement": {"margin": 0.1, "all methods": {"on_each_member's_sign": {"agree": 2, "disagree": 0}, "on_each_pair's_order": {"agree": 1, "disagree": 0}}, "PBEsol against r²SCAN": {"on_each_member's_sign": {"agree": 2, "disagree": 0}, "on_each_pair's_order": {"agree": 1, "disagree": 0}, "mean_difference": -40.5, "mean_absolute_difference_as_percent_of_the_mean_size": 8.5, "mean_absolute_difference_in_changes_between_members_as_percent_of_their_mean_size": 2.9}, "RPBE against r²SCAN": {"on_each_member's_sign": {"agree": 2, "disagree": 0}, "on_each_pair's_order": {"agree": 1, "disagree": 0}, "mean_difference": -38.5, "mean_absolute_difference_as_percent_of_the_mean_size": 8.1, "mean_absolute_difference_in_changes_between_members_as_percent_of_their_mean_size": 0.2}, "LAK against r²SCAN": {"on_each_member's_sign": {"agree": 2, "disagree": 0}, "on_each_pair's_order": {"agree": 1, "disagree": 0}, "mean_difference": 31.5, "mean_absolute_difference_as_percent_of_the_mean_size": 6.6, "mean_absolute_difference_in_changes_between_members_as_percent_of_their_mean_size": 1.3}}}]}